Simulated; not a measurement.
{"formula": "Na2MnRh2S6", "space_group": "C2/m", "property": "orbital make-up of the electronic states", "method": {"name": "r²SCAN, with Löwdin's projections of the states", "program": "our DFT code", "known_error": "In our tests on 61 crystals, our DFT code and VASP agreed within 0.05 eV on a centre and 1 point on a share nine times in ten, but another choice of orbitals often changes a share by 10 to 60% of itself, and typically moves a centre by 0.1 eV, or by 0.3 for an early metal's d and 0.7 for a metal's p."}, "notes": ["Our DFT code projects the states on free atoms' orbitals, made orthogonal by Löwdin's method, and our own script averages over energy, so counts and shares are approximate.", "A shell's centre is the mean energy of the middle 80% of its filled states, over all its element's atoms, and its marks are the means around their 10% and 90% points. Its count includes its share of the bonds, so a formally empty shell has one too.", "Energies are from the valence-band top, and states are counted down to −12 eV, or −17 for S 3p. A shell may have gaps between its marks, so its centre is a mean and needn't be a level. Weight in a distant band can pull a mark far out, and the centre too.", "The shares of the highest filled and the lowest empty state are means over any states that are degenerate with them. Those within 0.3 eV can differ, since a flatter band nearby can outweigh that state.", "The rest of the states lies in shells that aren't named, such as most elements' outer s, or in no orbital, as between the atoms. Most metals' empty p shells aren't projected on, so their neighbours' counts and shares take in part of that weight.", "The remaining notes are on the crystal's structure and ground state.", "r²SCAN can choose the wrong magnetic order, or give one to a crystal that really has none."], "caution": "The crystal's structure or ground state is in some doubt; see the notes after the results.", "values": {"filled_shells": {"Mn 3d": {"electrons_per_atom": 5.2, "centre_eV": -3.39, "lower_mark_eV": -5.0, "upper_mark_eV": -1.7}, "Rh 4d": {"electrons_per_atom": 7.8, "centre_eV": -2.34, "lower_mark_eV": -4.9, "upper_mark_eV": -0.4}, "S 3p": {"electrons_per_atom": 4.6, "centre_eV": -3.11, "lower_mark_eV": -5.2, "upper_mark_eV": -0.6}}, "shares_within_0.3_eV_of_the_valence_band_top_percent": {"S 3p": 56, "Rh 4d": 41, "Mn 3d": 1, "the rest": 2}, "shares_within_0.3_eV_of_the_conduction_band_bottom_percent": {"S 3p": 52, "Mn 3d": 30, "Rh 4d": 9, "the rest": 9}, "shares_of_the_highest_filled_state_percent": {"S 3p": 59, "Rh 4d": 39, "the rest": 2}, "shares_of_the_lowest_empty_state_percent": {"S 3p": 47, "Mn 3d": 31, "Rh 4d": 10, "the rest": 12}}, "structure": {"cell": {"a": 6.089, "b": 10.555, "c": 6.834, "beta": 107.46}, "sites": [["Na", "4g", 0, 0.1667, 0], ["Mn", "2c", 0, 0, 0.5], ["Rh", "4h", 0, 0.3325, 0.5], ["S", "4i", 0.2652, 0, 0.3088], ["S", "8j", 0.2297, 0.1657, 0.6904]], "relaxed_in": "r²SCAN", "starting_structure": "a calculated one from the Alexandria database"}, "ground_state": {"method": "r²SCAN", "program": "our DFT code", "energy_above_hull_meV_per_atom": 5, "magnetic_order": "antiferromagnetic"}, "notes_on_the_results": {"notes": ["The remaining notes are on the crystal's structure and ground state.", "Without a U, the gap in r²SCAN of a compound with moments on an open d shell can be several times too narrow."]}, "run_times": {"this_property": ["Our DFT code, r²SCAN single point with density of states (22 atoms, 80 k-points, 441-point k-mesh for the density of states, spin-polarised): 99 s on 16 vCPUs (AMD EPYC)."]}}